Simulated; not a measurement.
{"formula": "BaPd2Se4", "space_group": "P2_1/m", "property": "Seebeck coefficient against doping and temperature", "of": {"carriers": "holes"}, "method": {"name": "Boltzmann equation at a constant relaxation time, on HSE06's bands with spin–orbit coupling, as our own script fitted them to its levels and r²SCAN's", "program": "The DFT code and BoltzTraP2 26.3.1", "known_error": "In our tests on 16 doped crystals with gaps under 1 eV in r²SCAN, it missed 66 measured coefficients by 20 μV/K in the median, and nine in ten by under 70."}, "notes": ["BoltzTraP2 interpolated the bands from 237 k-points that symmetry leaves distinct, and misses further points near the edges by about 1 meV.", "Each mass is that of one parabolic band with as many holes and the same conductivity or Seebeck coefficient. Those are of the holes alone, and count the undoped crystal's own among them.", "The values without an axis are for grains of all orientations side by side. In so low a symmetry the axes are the conductivity's principal ones, which are found anew at each doping and temperature.", "While one sign of carrier conducts, the coefficient depends on how the relaxation time changes with energy, and not on its length. The second set of values has scattering in proportion to the density of states, which in doped crystals missed measurements by more, nearly always falling short, and sometimes had the wrong sign.", "Doping only moves the Fermi level in the static crystal's bands, which is crude at 10²¹ per cm³. Phonon drag and polarons are left out, and whether the crystal can be so doped or so heated isn't calculated."], "caution": "Some of these results are doubtful; see the notes after them.", "structure": {"cell": {"a": 6.961, "b": 7.073, "c": 7.579, "beta": 110.27}, "sites": [["Ba", "2e", 0.2805, 0.25, 0.4882], ["Pd", "2a", 0, 0, 0], ["Pd", "2e", 0.5192, 0.25, 0.0143], ["Se", "2e", 0.0443, 0.25, 0.7938], ["Se", "2e", 0.7863, 0.25, 0.4849], ["Se", "4f", 0.3724, 0.0018, 0.1533]], "relaxed_in": "r²SCAN+rVV10", "starting_structure": "a calculated one, made by putting other elements into a structure from the Materials Project or the Crystallography Open Database and relaxing it with the learned potential PET-OMat"}, "values": {"net_doping_per_cm3": [1e+18, 1e+19, 1e+20, 1e+21], "seebeck_coefficient_microvolt_per_K": {"300 K": [531, 333, 141, 51], "600 K": [615, 417, 225, 98], "900 K": [620, 487, 294, 138]}, "seebeck_coefficient_with_scattering_by_density_of_states_microvolt_per_K": {"300 K": [493, 295, 104, -37], "600 K": [558, 359, 163, -4], "900 K": [440, 409, 214, 39]}, "seebeck_coefficient_by_axis_microvolt_per_K": {"best conducting": {"300 K": [527, 330, 145, 37], "600 K": [612, 414, 219, 101], "900 K": [656, 487, 295, 141]}, "second": {"300 K": [536, 338, 139, 47], "600 K": [611, 413, 223, 76], "900 K": [606, 472, 278, 115]}, "third": {"300 K": [515, 317, 121, 141], "600 K": [679, 482, 305, 182], "900 K": [505, 578, 388, 205]}}, "conductivity_over_relaxation_time_1e18_per_ohm_m_s": {"300 K": [0.032, 0.32, 3.2, 16], "600 K": [0.026, 0.26, 2.4, 15], "900 K": [0.02, 0.19, 1.8, 13]}, "conductivity_over_relaxation_time_by_axis_1e18_per_ohm_m_s": {"best conducting": {"300 K": [0.047, 0.47, 4.6, 22], "600 K": [0.037, 0.37, 3.5, 20], "900 K": [0.028, 0.27, 2.5, 18]}, "second": {"300 K": [0.045, 0.45, 4.6, 21], "600 K": [0.037, 0.37, 3.4, 19], "900 K": [0.027, 0.26, 2.4, 16]}, "third": {"300 K": [0.0043, 0.043, 0.38, 4.2], "600 K": [0.0038, 0.038, 0.37, 4.5], "900 K": [0.005, 0.042, 0.42, 4.4]}}, "undoped_seebeck_coefficient_microvolt_per_K": {"600 K": -254, "900 K": -264}, "undoped_seebeck_coefficient_with_scattering_by_density_of_states_microvolt_per_K": {"600 K": -657, "900 K": -523}, "undoped_seebeck_coefficient_by_axis_microvolt_per_K": {"best conducting": {"600 K": -374, "900 K": -358}, "second": {"600 K": 194, "900 K": 61}, "third": {"600 K": -650, "900 K": -474}}, "undoped_conductivity_over_relaxation_time_1e18_per_ohm_m_s": {"600 K": 0.00014, "900 K": 0.0084}, "undoped_conductivity_over_relaxation_time_by_axis_1e18_per_ohm_m_s": {"best conducting": {"600 K": 0.00021, "900 K": 0.013}, "second": {"600 K": 0.00013, "900 K": 0.0072}, "third": {"600 K": 8.2e-05, "900 K": 0.0055}}, "undoped_carriers_of_each_sign_per_cm3": {"600 K": 2000000000000000.0, "900 K": 1.4e+17}, "fermi_level_below_the_valence_band_top_eV": {"300 K": [-0.1, -0.04, 0.04, 0.21], "600 K": [-0.25, -0.13, 0.0, 0.18], "900 K": [-0.44, -0.27, -0.08, 0.14]}, "conductivity_mass_in_electron_masses": {"300 K": [0.88, 0.87, 0.88, 1.8], "600 K": [1.1, 1.1, 1.2, 1.9], "900 K": [1.5, 1.5, 1.6, 2.2]}, "seebeck_mass_in_electron_masses": {"300 K": [1.3, 1.3, 1.2, 1.7], "600 K": [1.3, 1.3, 1.3, 1.8], "900 K": [1.5, 1.5, 1.5, 1.8]}, "highest_power_factor_over_relaxation_time_1e10_W_per_m_K2_s": {"300 K": 6.5, "600 K": 14, "900 K": 24}, "doping_at_that_power_factor_per_cm3": {"300 K": 7e+19, "600 K": 1e+21, "900 K": 1e+21}, "seebeck_coefficient_at_that_power_factor_microvolt_per_K": {"300 K": 165, "600 K": 98, "900 K": 140}, "with_a_coefficient_of_at_least_100_microvolt_per_K": {"highest_power_factor_over_relaxation_time_1e10_W_per_m_K2_s": {"600 K": 14}, "doping_at_that_power_factor_per_cm3": {"600 K": 9e+20}, "seebeck_coefficient_at_that_power_factor_microvolt_per_K": {"600 K": 100}}, "gap_of_these_bands_eV": 1.09}, "ground_state": {"method": "r²SCAN+rVV10", "program": "dft", "energy_above_hull_meV_per_atom": 0, "magnetic_order": "none"}, "notes_on_the_results": {"notes": ["The bands are r²SCAN's, corrected by a fit to HSE06's own levels at 48 k-points. Near the edges the fit misses a point that is left out of it by about 13 meV, on average.", "The bands have a gap of 1.09 eV, against a gap of 0.66 eV in r²SCAN with spin–orbit coupling.", "Within 0.3 eV of their top, the valence bands have maxima at the zone-boundary point k = (0.5, 0, 0) (one valley), at the zone-boundary point k = (0.5, 0, 0) (one valley, 0.19 eV lower) and at Γ (one valley, 0.29 eV lower). Here k is in the reciprocal axes of the conventional cell. Near the valence band's top the fit misses one of HSE06's own levels by 28 meV, so a valley there may be only the fit's, and the holes' masses and coefficients may be well off. Valleys with a barrier of under 15 meV between them count as one.", "The undoped crystal's own electrons and holes change the coefficient by 10 μV/K or more up to 10¹⁸ per cm³ at 900 K, and the second set's often at heavier doping and lower temperature too. Those values hang on the gap, and on giving electrons and holes the same relaxation time.", "The undoped values hang on the gap, and the coefficient above all on the assumption that electrons and holes have the same relaxation time. At 600 K they hold only for a perfect crystal, since a real one's defects can outnumber so few carriers. At 600 K the coefficient can be tens of μV/K off, since the sums count no state over 18 kT from the Fermi level. At 300 K the gap is too wide for the sums to give them.", "The highest power factor is sought among the dopings of 10¹⁷ to 10²¹ per cm³ that give the coefficient the carriers' own sign, and leave the Fermi level within 0.5 eV of the gap. At 600 K it is still rising at one of those limits. At 600 K its coefficient is under 100 μV/K in size, so the carriers' own conduction of heat would leave a poor thermoelectric.", "The remaining notes are on the crystal's structure and ground state.", "At its size, the gap in r²SCAN+rVV10 is typically 20 to 40% too narrow, by our tests, and can be under half the real one."]}, "run_times": {"this_property": ["r²SCAN single point (14 atoms, 30 k-points): 16 s on 4 vCPUs (AMD EPYC).", "r²SCAN single point (14 atoms, 120 k-points): 14 s on 16 vCPUs (AMD EPYC).", "r²SCAN single point with band energies, 2 runs (14 atoms, 72 k-points): 12 s (bands at 22 k-points) and 22 s (bands at 128 k-points) on 16 vCPUs (AMD EPYC).", "r²SCAN+SOC single point with band energies, 7 runs (14 atoms, 48 k-points): from 40 s (bands at 4 k-points) to 2.8 min (bands at 69 k-points) on 16 vCPUs (Intel Xeon), summing to 12 min.", "Gaussian-process model of a hybrid's correction to the bands, 4 runs: 2 s each on 4 vCPUs (AMD EPYC), summing to 8 s.", "HSE06+SOC single point with band energies, 6 runs (14 atoms, 12 k-points, light settings): from 85 s (bands at 6 k-points) to 2.1 min (bands at 9 k-points) on 32 vCPUs (Intel Xeon), summing to 11 min.", "BoltzTraP2, band interpolation and Boltzmann transport (14 atoms, 11 bands, 237 irreducible k-points): 4 s on 4 vCPUs (AMD EPYC).", "BoltzTraP2, band interpolation and search for valleys (14 atoms, 11 bands, 237 irreducible k-points): 2 s on 4 vCPUs (AMD EPYC).", "Together these used 9.0 vCPU-hours."]}}